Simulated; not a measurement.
{"formula": "Ca2MgAg3Ga4", "space_group": "P-4m2", "property": "optical response and colour of a metal", "method": {"name": "r²SCAN", "program": "dft", "known_error": "In our tests on 21 metals, its reflectance near 633 nm missed the measured one by 4 percentage points in the median, but by 19 to 28 in copper, TiN and AuAl₂, and in an earlier test by 38 in VN."}, "notes": ["The spectrum is that of independent particles, without local fields or spin–orbit coupling. The free electrons' damping isn't calculated, but taken as 0.1 eV. The transitions between bands are smeared by 0.1 eV, and their lifetimes, which would smooth peaks and dips, are left out.", "A reflectance is a flat surface's at normal incidence, and the colour is that of its mirror reflection in daylight. They and ε are means over polarisations. The film is free-standing and has that mean ε, and the sunlight is AM1.5G. The sphere is far smaller than the wavelength, and a value for a range is a mean over photon energy.", "r²SCAN puts the filled d bands of Ag too high, so any transitions from them begin too low, in a true metal by some tenths of an eV.", "The lowest plasmon is taken as the first energy at which ε₁ rises through zero with an ε₂ under 2, or under 5 if that zero is sharp. The strongest peak of energy loss can lie far higher. Over 8 eV ε₁ often grazes zero, so the plasmon can be many eV wide, and another zero could have counted. Its energy hasn't been tested against measurement."], "values": {"unscreened_plasma_energy_of_free_electrons_eV": 6.25, "least_unscreened_plasma_energy_over_polarisations_eV": 5.44, "polarisation_of_plasmon_and_onset": "across c", "lowest_plasmon_eV": 11.83, "interband_onset_eV": null, "reflectance_percent": {"450 nm": 50, "550 nm": 69, "633 nm": 81, "650 nm": 81}, "permittivity_at_633_nm": {"ε1": -15, "ε2": 7.3}, "interband_ε2": {"0.5 eV": 86, "0.75 eV": 41, "1 eV": 25, "1.25 eV": 15, "1.5 eV": 16, "2 eV": 6.3, "3 eV": 7.4, "5 eV": 4.3}, "plasmonic_quality_−ε1/ε2_at_633_nm": 2.0, "colour_CIELAB": {"L*": 86, "a*": 6, "b*": 17, "C*": 18}, "sunlight_absorbed_by_an_opaque_piece_percent": 25, "daylight_through_a_10_nm_film_percent": 47, "width_of_hyperbolic_range_eV": 0.0, "absorption_of_a_small_sphere_in_water_um2_per_um3": {"400 to 700 nm": 29, "700 to 1350 nm": 3.0}, "mean_interband_ε2_from_800_to_2500_nm": 32}, "structure": {"cell": {"a": 4.197, "c": 11.82}, "sites": [["Ca", "2g", 0, 0.5, 0.2567], ["Mg", "1a", 0, 0, 0], ["Ag", "1b", 0.5, 0.5, 0], ["Ag", "2g", 0, 0.5, 0.6369], ["Ga", "1c", 0.5, 0.5, 0.5], ["Ga", "1d", 0, 0, 0.5], ["Ga", "2g", 0, 0.5, 0.8521]], "relaxed_in": "r²SCAN", "starting_structure": "a calculated one from the Alexandria database"}, "ground_state": {"method": "r²SCAN", "program": "dft", "energy_above_hull_meV_per_atom": 113, "magnetic_order": "none"}, "notes_on_the_results": {"notes": ["The free electrons' plasma energy is 6.25 eV (6.6 across c and 5.4 along c). The plasmon is given for light polarised across c, where the crystal conducts best. With the transitions between bands, the lowest plasmon lies at 11.83 eV, where that polarisation's ε₁ rises through zero and ε₂, with the free electrons' part, is 0.70.", "Up to 8 eV, the mean ε₂ of the transitions between bands has a local peak of 9.0 at 3.8 eV. For light polarised across c, the ε₂ of the transitions between bands is already over 1 at 0.3 eV, the lowest energy that is looked at, so no onset is given. A clear window, in which it stays under 1 just above the plasmon, is looked for only where the plasmon lies under 5 eV.", "At 633 nm, depending on the polarisation, it reflects 80% across c and 83% along c, a contrast of 3 points.", "The absorption of a small sphere of it in water has no strong, clear peak between 0.5 and 5 eV, but rises to 117 μm² per μm³ by 5 eV. The sphere's plasmon needs ε₁ near −3.5 and a small ε₂.", "From 3.27 eV to 3.72 eV, ε₁ is negative for one polarisation and positive for another, and that is the widest of several such stretches. But to count as hyperbolic it has to be larger in size than ε₂ in both, and no such range is 0.05 eV wide. Within that stretch it comes nearest at 3.48 eV, where ε is −3.3 + 7.3i across c and 2.0 + 9.4i along c."]}, "run_times": {"this_property": ["r²SCAN single point with independent-particle optics (10 atoms, 288 k-points, 143 bands, k·p interpolation between the k-points): 83 s on 4 vCPUs (Intel Xeon)."]}}